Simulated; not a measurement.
{"formula": "CoGe2", "space_group": "Cmce", "property": "electron–phonon coupling and superconductivity", "method": {"name": "Harmonic phonons and their coupling to the electrons by linear response in r²SCAN, without spin–orbit coupling, and then the isotropic Eliashberg equations, with an assumed μ* of 0.13, the conventional value (arXiv:cond-mat/9604124), which we take at the phonons' root mean square energy", "program": "dft", "known_error": "In our tests on 39 superconductors it gave 0.3 to 5.5 times the measured transition temperature, and typically 1.3 times, on 20 its λ was typically 1.5 times the value inferred from experiment, and a few metals that hardly superconduct, or don't, got transitions of up to 12 K."}, "notes": ["The mesh of phonons stands for a supercell 11 Å wide. The electrons' smearing of 0.4 eV, with which the phonons were calculated, can hide a weak charge-density wave. For the sums over the Fermi surface, the phonons and their coupling were interpolated onto a much denser mesh.", "A transition temperature of zero means that none was found down to 0.1 K.", "The remaining notes are on the crystal's structure and ground state.", "r²SCAN puts the magnetic metals Cr, Fe and Co too low in energy beside many of their compounds, so one that has been made can seem unstable, most of all where that element is among its competing phases."], "values": {"electron_phonon_coupling_lambda": 0.23, "lambda_by_the_element_that_moves": {"Co": 0.08, "Ge": 0.15}, "three_lowest_branches_share_of_lambda_percent": 14, "most_strongly_coupled_share_of_the_zone_that_gives_half_of_lambda_percent": 41, "superconducting_temperature_K": 0.0, "superconducting_temperature_at_other_mu_star_K": {"0.10": 0, "0.16": 0}, "superconducting_temperature_anisotropic_K": 0.0, "sommerfeld_coefficient_with_phonon_enhancement_mJ_per_K2_per_mol_of_formula_units": 2.9, "states_of_both_spins_at_fermi_level_per_eV_per_atom": 0.34, "plasma_energy_eV": 3.6, "root_mean_square_fermi_speed_1e6_m_per_s": 0.46, "coupling_weighted_logarithmic_mean_phonon_energy_meV": 19, "coupling_weighted_root_mean_square_phonon_energy_meV": 22, "lambda_times_mean_square_phonon_energy_meV2": 110, "phonon_energy_below_which_half_of_lambda_lies_meV": 21, "highest_phonon_energy_meV": 36}, "structure": {"cell": {"a": 10.793, "b": 5.6, "c": 5.607}, "sites": [["Co", "8d", 0.117, 0, 0], ["Ge", "8e", 0.25, 0.2481, 0.25], ["Ge", "8f", 0, 0.1585, 0.3415]], "relaxed_in": "r²SCAN", "starting_structure": "a calculated one from the Materials Project"}, "ground_state": {"method": "r²SCAN", "program": "dft", "energy_above_hull_meV_per_atom": 60, "magnetic_order": "none"}, "notes_on_the_results": {"notes": ["With an eighth of the points on the mesh for the Fermi surface, λ comes out 12% lower. That is usually mostly the coarser mesh's own error, and no error bar. The full mesh's density of states is within 3% of the converged one. There were 2 runs, in which the phonons' mesh, the k-points and the Fermi surface's mesh stood for supercells of the following widths. At 11, 34 and 90 Å, the Fermi surface wasn't well resolved, and λ was 0.21. The run at 11, 34 and 135 Å gave this result. The phonons' own mesh wasn't refined. At q = (0, 0, 0.5), q = (0.5, 0.5, 0.5) and q = (1, 0, 0.5) in the reciprocal axes of the cell that is given, where a distortion would double the primitive cell, the phonons are merely interpolated, so an instability there could be missed."]}, "run_times": {"this_property": ["r²SCAN single point (12 atoms, 72 k-points): 9 s on 4 vCPUs (AMD EPYC).", "r²SCAN single point (12 atoms, 560 k-points): 14 s on 16 vCPUs (AMD EPYC).", "r²SCAN relaxation (12 atoms, 300 k-points, 4 steps): 14 s on 16 vCPUs (AMD EPYC).", "r²SCAN DFPT electron–phonon coupling with its ground state, Boltzmann resistivity and Eliashberg equations, 2 runs (12 atoms, 216 k-points, 8-point q-mesh): 5.9 h (13,824-point fine k- and q-mesh) and 6.6 h (4,096-point fine k- and q-mesh) on 60 vCPUs (Intel Xeon).", "Together these used 745 vCPU-hours."]}}